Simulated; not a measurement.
{"formula": "Cs2SrMgSb2", "space_group": "Ibam", "property": "relaxed structure and formation energy", "method": {"name": "r²SCAN+rVV10", "program": "dft"}, "notes": ["A learned potential took the relaxation's first steps, and DFT finished it. No distortion of lower symmetry was looked for, except any that an order of spins or orbitals brings, so the crystal may be unstable against one.", "The values with spin–orbit coupling rest on a further run, with no atom moved. All the others leave it out.", "The hull is built from a list of measured and predicted phases of these elements, in the same method. Most of those were relaxed by a learned potential and then loosely by DFT, which in a few left the potential's cell as it was.", "The formation energy is relative to bcc Cs, fcc Sr (ferromagnetic in r²SCAN+rVV10, unlike the real metal; the moments lower that metal by about 8 meV per Sr atom), hcp Mg and rhombohedral Sb.", "Our list of phases has no other structure of this formula, so none was compared.", "The gap in r²SCAN+rVV10 is typically 20 to 30% too narrow, by our tests."], "structure": {"cell": {"a": 7.589, "b": 17.316, "c": 7.547}, "sites": [["Cs", "8j", 0.2384, 0.3188, 0], ["Sr", "4a", 0, 0, 0.25], ["Mg", "4b", 0.5, 0, 0.25], ["Sb", "8j", 0.2197, 0.592, 0]], "relaxed_in": "r²SCAN+rVV10", "before_relaxation": {"source": "a calculated one from the Alexandria database", "space_group": "Ibam", "cell": {"a": 7.687, "b": 17.604, "c": 7.668}, "sites": [["Cs", "8j", 0.2325, 0.3208, 0], ["Sr", "4a", 0, 0, 0.25], ["Mg", "4b", 0.5, 0, 0.25], ["Sb", "8j", 0.2205, 0.591, 0]]}}, "values": {"formation_energy_eV_per_atom": -0.857, "energy_above_hull_meV_per_atom": 23, "cohesive_energy_eV_per_atom": 2.68, "band_gap_eV": 1.6, "gap_is_direct": false, "least_direct_gap_eV": 1.7, "density_g_per_cm3": 4.16, "volume_Å3_per_atom": 41.32, "magnetic_order": "none", "formation_energy_with_spin_orbit_eV_per_atom": -0.858, "band_gap_with_spin_orbit_eV": 1.52, "least_direct_gap_with_spin_orbit_eV": 1.68, "dimensions_of_bonding": 3, "is_polar": false, "nearest_neighbours_Å": {"Mg–Sb": 2.98, "Sr–Sb": 3.26, "Cs–Sb": 3.8}, "neighbours": {"Cs": "5 Sb at 3.80 to 4.39 Å, 2 Mg at 4.08 Å, 2 Sr at 4.16 Å and 4 Cs (2 at 4.47 and 2 at 4.48 Å) [1 more Sb at 4.73 Å]", "Sr": "4 Sb at 3.26 Å, 2 Sr at 3.77 Å, 2 Mg at 3.79 Å and 4 Cs at 4.16 Å", "Mg": "4 Sb at 2.98 Å, 2 Mg at 3.77 Å, 2 Sr at 3.79 Å and 4 Cs at 4.08 Å", "Sb": "2 Mg at 2.98 Å, 2 Sr at 3.26 Å and 5 Cs at 3.80 to 4.39 Å [1 more Cs at 4.73 Å]"}, "lowest_mixture_of_other_formulas": [{"formula": "CsMgSb", "space_group": "P4/nmm", "share_of_atoms": 0.5, "formation_energy_eV_per_atom": -0.757, "structure_is_by_analogy": true}, {"formula": "CsSrSb", "space_group": "P4/nmm", "share_of_atoms": 0.5, "formation_energy_eV_per_atom": -1.003, "structure_is_from": "OQMD"}], "energy_above_that_mixture_meV_per_atom": 23}, "notes_on_the_results": {"notes": ["No moments survive from a start with parallel spins.", "The band gap is indirect, from a point near k = (0.46, 0.05, 0.19) to Γ. The least direct gap lies at Γ. Here k is in the reciprocal axes of the conventional cell."], "on_the_method": {"known_error": "On compounds with a large volume per atom in our tests, it missed measured formation enthalpies by 0.06 eV per atom and volumes by 1.7% on average. Its competing phases and elements may have used any of our builds. Put on one zero, their energies agreed within 0.13 meV per atom in nine of ten, but about one magnetic run in fifty ended in another state."}}, "run_times": {"relaxation_and_ground_state": ["The learned potential PET-MAD, first guess at the structure, which DFT may not use (12 atoms): 9 s on 4 vCPUs (AMD EPYC).", "r²SCAN+rVV10 single point, 2 runs (12 atoms): 12 s (16 k-points) and 27 s (3×3×3 k-mesh, spin-polarised) on 4 vCPUs (Intel Xeon).", "r²SCAN+rVV10 relaxation, 2 runs (12 atoms): 14 s (75 k-points, 2 steps) and 22 s (3×3×3 k-mesh, 6 steps) on 16 vCPUs (Intel Xeon).", "r²SCAN+rVV10 single point with band energies, 2 runs (12 atoms, 3×3×3 k-mesh): 12 s (bands at 21 k-points) and 14 s (bands at 46 k-points) on 16 vCPUs (Intel Xeon).", "r²SCAN+rVV10 single point with band energies, 2 runs (12 atoms, 3×3×3 k-mesh, bands at 17 k-points): 19 to 22 s each on 4 vCPUs (Intel Xeon).", "r²SCAN+rVV10+SOC single point with band energies (12 atoms, 16 k-points, bands at 10 k-points): 16 s on 16 vCPUs (Intel Xeon).", "Together these used 27 vCPU-minutes."]}}